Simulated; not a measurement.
{"formula": "La2Ir2In", "space_group": "C2/c", "property": "orbital make-up of the electronic states", "method": {"name": "r²SCAN, with Löwdin's projections of the states", "program": "our DFT code", "known_error": "In our tests on 61 crystals, our DFT code and VASP agreed within 0.05 eV on a centre and 1 point on a share nine times in ten, but another choice of orbitals often changes a share by 10 to 60% of itself, and typically moves a centre by 0.1 eV, or by 0.3 for an early metal's d and 0.7 for a metal's p."}, "notes": ["Our DFT code projects the states on free atoms' orbitals, made orthogonal by Löwdin's method, and our own script averages over energy, so counts and shares are approximate.", "A shell's centre is the mean energy of the middle 80% of its filled states, over all its element's atoms, and its marks are the means around their 10% and 90% points. Its count includes its share of the bonds, so a formally empty shell has one too.", "Energies are from the Fermi level, and states are counted down to −12 eV, or −17 for La 5d, In 5s and In 5p. A shell may have gaps between its marks, so its centre is a mean and needn't be a level. Weight in a distant band can pull a mark far out, and the centre too.", "Densities of states are of both spins, and are converged to about 5%, except beside narrow peaks and in dips. Those at the Fermi level are averaged over about 0.1 eV, so beside a steep edge they take in its tail.", "The rest of the states lies in shells that aren't named, such as most elements' outer s, or in no orbital, as between the atoms. Most metals' empty p shells aren't projected on, so their neighbours' counts and shares take in part of that weight.", "The d shell of La is wide enough to take in part of the neighbours' states, so its weight in the filled states and at the Fermi level can be too high.", "The f shell of La is empty in the free atom, so its count is mixed in from other states, and its weight in the filled states and at the Fermi level depends much on the projection.", "These states are calculated without spin–orbit coupling, which would split In 5p and Ir 5d."], "values": {"filled_shells": {"La 5d": {"electrons_per_atom": 2.1, "centre_eV": -2.6, "lower_mark_eV": -5.3, "upper_mark_eV": -0.5}, "La 4f": {"electrons_per_atom": 0.2, "centre_eV": -1.95, "lower_mark_eV": -3.6, "upper_mark_eV": -0.4}, "Ir 5d": {"electrons_per_atom": 8.0, "centre_eV": -2.54, "lower_mark_eV": -3.9, "upper_mark_eV": -1.1}, "In 5s": {"electrons_per_atom": 1.1, "centre_eV": -6.03, "lower_mark_eV": -7.1, "upper_mark_eV": -2.1}, "In 5p": {"electrons_per_atom": 2.1, "centre_eV": -2.42, "lower_mark_eV": -4.7, "upper_mark_eV": -0.4}}, "states_at_the_fermi_level_per_eV_per_atom": 0.58, "mean_states_per_eV_per_atom_in_ranges_from_the_fermi_level": {"−1.5 to 0 eV": 0.72, "−0.3 to 0 eV": 0.56, "0 to 0.3 eV": 0.66, "0 to 1.5 eV": 0.85}, "shares_at_the_fermi_level_percent": {"La 5d": 36, "Ir 5d": 32, "In 5p": 15, "La 4f": 5, "In 5s": 1, "the rest": 10}, "states_at_the_fermi_level_per_eV_per_atom_of_its_element": {"La 5d": 0.53, "La 4f": 0.069, "Ir 5d": 0.47, "In 5s": 0.042, "In 5p": 0.44}}, "structure": {"cell": {"a": 10.3, "b": 5.786, "c": 8.265, "beta": 104.47}, "sites": [["La", "8f", 0.1439, 0.1671, 0.1471], ["Ir", "8f", 0.1421, 0.3598, 0.4999], ["In", "4e", 0, 0.6548, 0.25]], "relaxed_in": "r²SCAN", "starting_structure": "a calculated one from the Alexandria database"}, "ground_state": {"method": "r²SCAN", "program": "our DFT code", "energy_above_hull_meV_per_atom": 0, "magnetic_order": "none"}, "notes_on_the_results": {"notes": ["Within 1.5 eV of the Fermi level the density of states, per eV and atom and averaged over about 0.1 eV, is highest (1.19) at +1.05 eV. Within 1.5 eV of the Fermi level it is lowest (0.50) at −0.75 eV."]}, "run_times": {"this_property": ["Our DFT code, r²SCAN single point with density of states (10 atoms, 245 k-points, 1,352-point k-mesh for the density of states): 47 s on 16 vCPUs (AMD EPYC)."]}}